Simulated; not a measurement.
{"formula": "FrCuAlF6", "space_group": "Imma", "property": "magnetic ordering temperature, exchange couplings and magnons", "method": {"name": "r²SCAN fit to collinear orders' energies, with a classical Monte Carlo", "program": "The DFT code and UppASD 6.0.2", "known_error": "Our tests had too few crystals with such spins to give its error."}, "notes": ["These values belong to the calculated collinear order, which may well not be the real one, and another order would have others.", "The couplings are from the energies of collinear orders, with the relaxed crystal held. 14 runs were made, in cells of up to 36 atoms. The k-meshes have 24 to 48 points.", "The Curie–Weiss temperature is much rougher than an ordering temperature, and can have the wrong sign where couplings compete.", "With the same couplings, quantum spins S would have mean-field and Curie–Weiss temperatures (S + 1)/S times as large as these classical ones.", "The values leave out spin–orbit coupling.", "The remaining notes are on the crystal's structure and ground state.", "Nearly all the compounds of Fr from which the hull is built are copies of like elements' compounds, so a missing competing phase is likelier than usual.", "r²SCAN can choose the wrong magnetic order, or give one to a crystal that really has none."], "caution": "Some of these results are doubtful; see the notes after them.", "values": {"neel_temperature_K": null}, "structure": {"cell": {"a": 7.081, "b": 7.161, "c": 10.328}, "sites": [["Fr", "4e", 0, 0.25, 0.6293], ["Cu", "4c", 0.25, 0.25, 0.25], ["Al", "4a", 0, 0, 0], ["F", "4e", 0, 0.25, 0.3169], ["F", "4e", 0, 0.25, 0.9548], ["F", "16j", 0.1797, 0.041, 0.1187]], "relaxed_in": "r²SCAN", "starting_structure": "a guess, made by putting other elements into another crystal's structure, with its cell estimated from like compounds, by learned potentials and a fit to DFT's volumes"}, "ground_state": {"method": "r²SCAN", "program": "dft", "energy_above_hull_meV_per_atom": 0, "magnetic_order": "antiferromagnetic"}, "notes_on_the_results": {"notes": ["This fit gave KCuF₃ five times its measured temperature, so with spins on Cu none of the figures below is given as a value.", "They are fitted to E = −Σ J e·e over pairs of unit vectors, so a positive J favours parallel spins. There are 6 couplings, out to 7.2 Å, which take in those of longer bonds. Of the couplings, 2 are too small to tell from none, and taken as none. The fit misses the energies by 0.00 meV per spin, where those energies span 28 meV per spin. The spins are Cu 1.0 μB, by the orders' net moments.", "The chief couplings in meV, each with the first atom's number of such neighbours and how their spins lie: Cu–Cu −13.8 (2 at 3.54 Å, opposed), +0.04 (4 at 6.28 Å, opposed), +0.08 (2 at 7.08 Å, parallel), +0.01 (4 at 7.21 Å, parallel).", "All of one atom's couplings add up to: Cu +27.7 meV. In such a sum each counts as positive where it favours this order. In the model, parallel spins lie 28 meV per spin above this order, with the structure held.", "Cooled in UppASD, the model ends in another collinear order, 0.14 meV per spin below this order. That gain is 1.0% of the cooled state's energy. In that state the Cu–Cu pairs at 6.28 Å that are opposed in this order have a mean cosine of +1.00, and the Cu–Cu pairs at 7.21 Å that are parallel in this order have a mean cosine of −1.00.", "In a classical Monte Carlo (UppASD) the cooled state orders at 11 K, against 108 K in mean field. That state isn't the collinear order that was calculated. Its couplings of over a twentieth of the strongest join the spins only into chains. The Monte Carlo's figure then rests on what little holds the order together, and on the shape of the sample that was simulated, so it isn't given as a value. Whether and where the real crystal orders would also depend on quantum fluctuations and on the anisotropy, which is left out. The Curie–Weiss temperature is −106 K for these classical spins.", "The remaining notes are on the crystal's structure and ground state.", "Without a U, the gap in r²SCAN of a compound with moments on an open d shell can be several times too narrow."]}, "run_times": {"this_property": ["r²SCAN single point, 2 runs (18 atoms, 48 k-points, spin-polarised): 69 to 79 s each on 4 vCPUs (Intel Xeon).", "r²SCAN single point, 12 runs (36 atoms, 24 k-points, spin-polarised): 15 to 76 s each on 16 vCPUs, summing to 9.2 min.", "UppASD, classical Heisenberg Monte Carlo temperature scan with the model's ground state (2 spins and 12 couplings per cell, supercells of some thousands of spins): 19 s on 16 vCPUs (AMD EPYC).", "Together these used 2.7 vCPU-hours."]}}